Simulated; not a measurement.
{"formula": "SrCaMo2O8", "space_group": "I-4m2", "property": "electric field gradients and quadrupole couplings", "method": {"name": "r²SCAN", "program": "dft", "known_error": "In our tests on 74 crystals, 83 quadrupole couplings of various elements lay typically 10% from the measured ones, and within 25% four times in five, though small ones can be far off."}, "notes": ["The gradients are for atoms at rest. Vzz is the tensor's principal value of largest size. A coupling is the size of eQVzz/h, for the isotope's tabulated quadrupole moment Q (Stone, IAEA, INDC(NDS)-0833, 2021). A site's number counts its element's sites in the structure's order.", "The remaining notes are on the crystal's structure and ground state.", "In a wide-gap oxide of Ti, V, Nb, Ta, Mo or W, the gap in r²SCAN is typically 0 to 15% below the measured edge of absorption, by our tests."], "values": {"sites": {"Sr": {"Vzz_1e21_V_per_m2": 5.59, "asymmetry": 0.0, "isotope": "87Sr", "quadrupole_coupling_size_MHz": 41.2, "highest_NQR_line_MHz": 6.87}, "Ca": {"Vzz_1e21_V_per_m2": 1.69, "asymmetry": 0.0, "isotope": "43Ca", "quadrupole_coupling_size_MHz": 1.66, "highest_NQR_line_MHz": 0.356}, "Mo1": {"Vzz_1e21_V_per_m2": -3.56, "asymmetry": 0.0, "isotope": "95Mo", "quadrupole_coupling_size_MHz": 1.9, "highest_NQR_line_MHz": 0.569}, "Mo2": {"Vzz_1e21_V_per_m2": -7.93, "asymmetry": 0.0, "isotope": "95Mo", "quadrupole_coupling_size_MHz": 4.22, "highest_NQR_line_MHz": 1.27}, "O1": {"Vzz_1e21_V_per_m2": 1.96, "asymmetry": 0.42, "Vzz_axis": "towards a neighbouring Mo", "isotope": "17O", "quadrupole_coupling_size_MHz": 1.21, "highest_NQR_line_MHz": 0.352}, "O2": {"Vzz_1e21_V_per_m2": 1.8, "asymmetry": 0.21, "Vzz_axis": "at 20° to its shortest bond (to Mo)", "isotope": "17O", "quadrupole_coupling_size_MHz": 1.11, "highest_NQR_line_MHz": 0.331}}}, "structure": {"cell": {"a": 7.53, "c": 6.707}, "sites": [["Sr", "2a", 0, 0, 0], ["Ca", "2c", 0, 0.5, 0.25], ["Mo", "2b", 0, 0, 0.5], ["Mo", "2d", 0, 0.5, 0.75], ["O", "8i", 0.187, 0, 0.6598], ["O", "8i", 0.3184, 0, 0.084]], "relaxed_in": "r²SCAN", "starting_structure": "a calculated one from the Alexandria database"}, "ground_state": {"method": "r²SCAN", "program": "dft", "energy_above_hull_meV_per_atom": 51, "magnetic_order": "none"}, "notes_on_the_results": {"notes": ["By Löwdin's projections, O1's p orbital along the axis of Vzz holds 1.55 electrons, and the two across it 1.64 each on average; O2's p orbital along the axis of Vzz holds 1.55 electrons, and the two across it 1.64 each on average. These counts move charge from anions to cations, so they compare only between sites with like neighbours, and to about 0.03 electron. In our tests an imbalance of under 0.2 electron followed the gradient poorly."]}, "run_times": {"this_property": ["r²SCAN single point with electric field gradients (12 atoms, 192 k-points): 12 s on 4 vCPUs (AMD EPYC).", "r²SCAN single point (12 atoms, 192 k-points): 14 s on 4 vCPUs (AMD EPYC).", "Together these used 1.7 vCPU-minutes."]}}